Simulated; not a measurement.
{"formula": "CsWCl6", "space_group": "R-3", "property": "refractive index and optical absorption", "method": {"name": "r²SCAN+U+rVV10 by independent particles, moved to HSE06's gap, without excitons, local fields, phonons or spin–orbit coupling", "program": "dft", "known_error": "We have no test on magnets, and in our tests on 54 other crystals with direct gaps over 1.2 eV, it missed the refractive index measured below the gap by 3% on average."}, "notes": ["In a magnet one shift for all transitions is crude, and those within an ion's own shell, which colour many such crystals, are missing. If p, d or f levels of W form a band edge, spin–orbit coupling mixes them, which can brighten a weak or forbidden transition, though not one that parity forbids, and can shrink the spread between polarisations.", "Spin–orbit coupling, which is left out, may change the gap and this spectrum.", "The onsets share the error of HSE06's gap. In our one test on a magnet of a 4d or 5d metal HSE06's gap was about 2 eV wider than the measured one, and in 44 magnetic insulators of 3d metals it missed by 0.7 eV on average.", "The remaining notes are on the crystal's structure and ground state.", "The magnetic orders were compared without spin–orbit coupling, which is strong on W, and can change which is lowest.", "r²SCAN+U+rVV10 can choose the wrong magnetic order, or give one to a crystal that really has none.", "A U can give moments to a compound with one d electron that really has none, as it does the metal SrVO₃, and VO₂, whose ions really pair.", "With a U, an order of the d orbitals can distort a crystal far more than it really does."], "caution": "Some of these results are doubtful; see the notes after them.", "values": {"refractive_index_at_long_wavelengths": 2.09, "electronic_permittivity": 4.37, "refractive_index_at_589_nm": 2.41, "refractive_index_at_589_nm_by_polarisation": {"across c": 2.37, "along c": 2.48}, "birefringence_at_long_wavelengths": 0.011, "birefringence_at_589_nm": 0.115, "abbe_number": null, "onset_of_direct_absorption_at_1_per_μm_eV": 2.06, "onset_above_band_gap_eV": 0.62, "onset_of_direct_absorption_at_10_per_μm_eV": 2.49, "direct_absorption_at_589_nm_per_μm": 4.0, "efficiency_of_an_ideal_solar_cell_0.5_μm_thick_by_direct_absorption_percent": 12.2}, "structure": {"cell": {"a": 9.378, "c": 8.769}, "sites": [["Cs", "3a", 0, 0, 0], ["W", "3b", 0, 0, 0.5], ["Cl", "18f", 0.0507, 0.225, 0.6532]], "relaxed_in": "r²SCAN+U+rVV10 (U = 3 eV on W)", "starting_structure": "a calculated one from the Alexandria database"}, "ground_state": {"method": "r²SCAN+U+rVV10", "program": "dft", "energy_above_hull_meV_per_atom": 8, "magnetic_order": "antiferromagnetic"}, "notes_on_the_results": {"notes": ["Every transition is moved down by 0.02 eV, which makes the least direct gap 1.48 eV, as in HSE06. The band gap in HSE06 is 1.44 eV, and without phonons nothing is absorbed between the two.", "The transition across r²SCAN+U+rVV10's least direct gap is forbidden or nearly so: its Kane energy 2|p|²/m is under 0.01 eV. No transition at that point up to 3.0 eV higher has a mean Kane energy of 1 eV.", "Direct absorption that is under 1 per μm, but can still matter in a thick piece, begins at the least direct gap of 1.48 eV.", "Some polarisation reaches 1 per μm at 1.51 eV, but from 1.57 to 2.04 eV none does, and only at 2.07 eV do they all. By axis, it is first reached at 2.05 eV across c and 1.51 eV along c. In between, the strongest absorption falls back to 0.00 per μm, at 1.74 eV.", "Up to 8 eV, the mean ε₂, smoothed by 0.1 eV, has peaks of 4.4 at 3.1 eV, 1.7 at 4.6 eV, 2.8 at 6.2 eV and 5.3 at 7.8 eV.", "Light of 589 nm lies above the direct gap, so the index there is the real part of a complex one, which we haven't tested and which can change fast with the wavelength. The mean index rises by 0.4036 from 656 to 486 nm, for an Abbe number of 3.4, which doesn't count, since the crystal absorbs at or near those wavelengths.", "Sunlight (AM1.5G) offers 31.2 mA/cm² above the band gap of 1.44 eV, of which a film 500 nm thick on a mirror, with no reflection at its front, absorbs 11.9. With only the radiative loss of a perfect absorber with that gap, a film's efficiency would be 12.2%.", "A weaker band lies below the main absorption, and the onset at 1 per μm may be either's.", "The remaining notes are on the crystal's structure and ground state.", "The crystal's relaxation began in space group R-3m with 8 atoms in the primitive cell, and didn't keep that symmetry.", "The crystal lies 8 meV per atom above another structure of this formula, a measured one (COD 1527332) in space group C2/c.", "The gap in r²SCAN+U+rVV10 may be too narrow, but a U on Mo or W can also open a gap in a crystal that is really a metal."]}, "run_times": {"this_property": ["HSE06 single point with band energies, 2 runs (16 atoms, 3×3×3 k-mesh, bands at 8 k-points, spin-polarised): 84 s to 2.4 min each on 32 vCPUs (Intel Xeon).", "PBEsol+U single point, 2 runs (16 atoms, 8 k-points, spin-polarised): 19 to 24 s each on 4 vCPUs (Intel Xeon).", "PBEsol+U search for the lowest filling of the orbitals (16 atoms, 8 k-points, spin-polarised, light settings): 2.0 min on 4 vCPUs (Intel Xeon).", "r²SCAN+U+rVV10 single point with independent-particle optics (16 atoms, 105 k-points, 155 bands, k·p interpolation between the k-points, spin-polarised): 2.6 min on 16 vCPUs (Intel Xeon).", "r²SCAN+U+rVV10 single point with independent-particle optics (16 atoms, 105 k-points, 1 k-point for the optics, 40 empty bands, spin-polarised): 87 s on 16 vCPUs (Intel Xeon).", "Together these used 3.3 vCPU-hours."]}}